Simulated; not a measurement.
{"formula": "Li4Nb3V3Sb2O16", "space_group": "Cm", "property": "effective masses", "method": {"name": "r²SCAN+U without spin–orbit coupling or phonons, as the bare bands' conductivity masses, averaged over each edge's carriers at 300 K", "program": "The DFT code and BoltzTraP2 26.3.1"}, "notes": ["A carrier's mass is the harmonic mean over directions.", "The distance to the next band is the least at one k-point, among the states within 0.1 eV of the edge.", "The masses are averaged over magnetic domains.", "A density-of-states mass is that of one band with both spins which would hold as many carriers.", "Spin–orbit coupling on its heavy atoms can change the masses markedly.", "The moments are held in their order, which a real crystal may have lost at 300 K. Another order, even of nearly the same energy, can halve or double a heavy mass.", "Values are capped at 50 mₑ. A heavier mass is only rough, and the interpolation's noise can make it far too light.", "These masses can depend strongly on the U, and with the same U two codes differed by a quarter in one of our tests. Real carriers in such a crystal may hop as small polarons, which are left out.", "Coordinates of k are in the reciprocal axes of the conventional cell.", "The remaining notes are on the crystal's structure and ground state.", "In our tests on oxides, the gap in r²SCAN with a U missed measured ones by 0.5 eV on average, and was about as often too wide as too narrow.", "r²SCAN+U can choose the wrong magnetic order, or give one to a crystal that really has none."], "caution": "Some of these results are doubtful; see the notes after them.", "structure": {"cell": {"a": 10.395, "b": 6.008, "c": 10.673, "beta": 90.88}, "sites": [["Li", "2a", 0, 0, 0], ["Li", "2a", 0.0014, 0, 0.498], ["Li", "2a", 0.3343, 0, 0.0902], ["Li", "2a", 0.6634, 0, 0.606], ["Nb", "2a", 0.1767, 0, 0.7658], ["Nb", "4b", 0.0974, 0.2666, 0.2692], ["V", "2a", 0.8311, 0, 0.2794], ["V", "4b", 0.4189, 0.2407, 0.7766], ["Sb", "2a", 0.3451, 0, 0.4759], ["Sb", "2a", 0.6733, 0, 0.9706], ["O", "2a", 0.0036, 0, 0.1814], ["O", "2a", 0.0069, 0, 0.6787], ["O", "2a", 0.1618, 0, 0.3866], ["O", "2a", 0.3257, 0, 0.8852], ["O", "2a", 0.4918, 0, 0.6827], ["O", "2a", 0.5059, 0, 0.1655], ["O", "2a", 0.6658, 0, 0.3957], ["O", "2a", 0.8454, 0, 0.8808], ["O", "4b", 0.0799, 0.233, 0.886], ["O", "4b", 0.2434, 0.2459, 0.1705], ["O", "4b", 0.2523, 0.239, 0.6772], ["O", "4b", 0.4292, 0.2573, 0.3859]], "relaxed_in": "r²SCAN+U (U = 1 eV on V)", "starting_structure": "a calculated one from the Materials Project"}, "values": {"electron_mass_mₑ": 5.6, "electron_masses_by_direction_mₑ": {"along b": 2.4, "along a": 9.2, "along c": "over 50"}, "electron_density_of_states_mass_mₑ": 4.5, "effective_density_of_conduction_states_at_300_K_per_cm3": 2.4e+20, "conduction_bottom_at": "zone-boundary point k = (1, 0, 0)", "distance_to_the_next_conduction_band_of_its_spin_eV": 0.06, "distance_to_the_conduction_bottom_of_the_other_spin_eV": 0.05, "hole_mass_mₑ": 9.6, "hole_masses_by_direction_mₑ": {"along b": 3.5, "along a": 39, "along c": "over 50"}, "hole_density_of_states_mass_mₑ": 12, "effective_density_of_valence_states_at_300_K_per_cm3": 1.1e+21, "valence_top_at": "zone-boundary point k = (0.5, 0.5, 0)", "distance_to_the_next_valence_band_of_its_spin_eV": 0.18, "distance_to_the_valence_top_of_the_other_spin_eV": 0.01}, "ground_state": {"method": "r²SCAN+U", "program": "dft", "energy_above_hull_meV_per_atom": 134, "magnetic_order": "ferrimagnetic", "kind_of_order_is_decided_in_this_method": false}, "notes_on_the_results": {"notes": ["Electrons, whose edge lies at the zone-boundary point k = (1, 0, 0): 2.35 mₑ along b, 9.17 along a and 220 along c, with a harmonic mean of 5.56. Their density-of-states mass, that of one band with both spins which would hold as many carriers as all their valleys do, is 4.53 mₑ. At the edge's own wavevector, the next band of its spin lies 0.34 eV higher. Among the states within 0.1 eV of the edge, that vertical distance falls to about 0.06 eV. The other spin's edge lies about 0.05 eV higher.", "Holes, whose edge lies at the zone-boundary point k = (0.5, 0.5, 0): 3.53 mₑ along b, 39.2 along a and 350 along c, with a harmonic mean of 9.63. Their density-of-states mass, that of one band with both spins which would hold as many carriers as all their valleys do, is 12.4 mₑ. At the edge's own wavevector, the next band of its spin lies 0.51 eV lower. Among the states within 0.1 eV of the edge, that vertical distance falls to about 0.18 eV. The other spin's edge lies about 0.01 eV lower.", "The gap of these bands, 0.89 eV, is well under HSE06's, 1.70, but HSE06 can overstate the gaps of such compounds, so either may be the nearer.", "The remaining notes are on the crystal's structure and ground state.", "Started from a learned potential's guess instead, DFT relaxes the crystal into another form, with space group Cm and 12.16 Å³ per atom, which is 9 meV per atom lower, and which the energy above the hull doesn't count.", "The magnetic order is undecided, since most of the net moment is that of V spins, alone or in chains or layers, on which the other spins' couplings largely cancel, and no order was obtained that differs only in that these alternate."], "on_the_method": {"known_error": "We have no test on magnets or on bands as narrow as its electrons' and holes', whose masses depend strongly on the functional and the U, and whose real carriers often hop as small polarons."}}, "run_times": {"this_property": ["r²SCAN+U single point with band energies, 5 runs (28 atoms, 108 k-points, spin-polarised): from 3.0 min (bands at 1 k-point) to 15 min (bands at 302 k-points) on 16 vCPUs, summing to 36 min.", "BoltzTraP2, band interpolation and Boltzmann transport (28 atoms, 10 bands, 348 irreducible k-points): 4 s on 4 vCPUs (AMD EPYC).", "Together these used 9.5 vCPU-hours."]}}